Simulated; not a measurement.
{"formula": "CePtSi2", "space_group": "Cmcm", "property": "electric field gradients and quadrupole couplings", "method": {"name": "r²SCAN", "program": "dft", "known_error": "These runs use the DFT code's usual PAW data, as the ground state did."}, "notes": ["The gradients are for atoms at rest. Vzz is the tensor's principal value of largest size. A site's number counts its element's sites in the structure's order.", "Spin–orbit coupling is left out, which can move the gradients at and beside Ce and Pt. In our tests it moved some heavy elements' by next to nothing, and Bi's in Bi₂Se₃ by over half.", "We haven't compared a gradient at Pt with measurement, so the known error doesn't cover it.", "The gradients are those of the magnetic state, whose order, uneven filling of the orbitals or slight distortion can give a site a gradient or an asymmetry that the structure's symmetry forbids. Where it makes a site's atoms differ, the largest is given.", "The remaining notes are on the crystal's structure and ground state.", "r²SCAN leaves the 4f electron of trivalent Ce at the Fermi level, which can make an insulator a metal. A partly filled 4f shell has several states in r²SCAN, and a calculation can end in one that is up to 0.1 eV per atom above the lowest.", "r²SCAN can give a metal moments that are too large, or that the real one lacks, and can choose the wrong order."], "caution": "Some of these results are doubtful; see the notes after them.", "structure": {"cell": {"a": 4.294, "b": 16.749, "c": 4.235}, "sites": [["Ce", "4c", 0, 0.1043, 0.25], ["Pt", "4c", 0, 0.3201, 0.25], ["Si", "4c", 0, 0.4643, 0.25], ["Si", "4c", 0, 0.7509, 0.25]], "relaxed_in": "r²SCAN", "starting_structure": "a measured one from the Crystallography Open Database"}, "values": {"sites": {"Ce": {"Vzz_1e21_V_per_m2": null}, "Pt": {"Vzz_1e21_V_per_m2": -2.84, "asymmetry": 0.82, "Vzz_axis": "towards a neighbouring Si"}, "Si1": {"Vzz_1e21_V_per_m2": 3.24, "asymmetry": 0.19}, "Si2": {"Vzz_1e21_V_per_m2": -2.94, "asymmetry": 0.2}}}, "ground_state": {"method": "r²SCAN", "program": "dft", "energy_above_hull_meV_per_atom": 0, "magnetic_order": "antiferromagnetic"}, "notes_on_the_results": {"notes": ["In 10²¹ V/m², Vzz comes out as +1.67 (asymmetry 0.87) at Ce. That isn't given as a value, since the f shell may be partly filled, and this calculation can't be relied on for which of its orbitals are filled.", "The gradient at Pt is what is left of large parts that cancel.", "At Si1 and Si2, a coarser mesh of k-points may change the gradient by up to a quarter, or by 0.04 × 10²¹ V/m² where it is small.", "Where the asymmetry is near 1, Vzz's sign and axis say little."]}, "run_times": {"this_property": ["r²SCAN single point with electric field gradients (16 atoms, 672 k-points, spin-polarised): 5.9 min on 16 vCPUs (Intel Xeon).", "r²SCAN single point with electric field gradients on a coarser k-mesh as a check (16 atoms, 280 k-points, spin-polarised): 2.8 min on 16 vCPUs (Intel Xeon).", "Together these used 2.3 vCPU-hours."]}}